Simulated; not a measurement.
{"formula": "SmAu2Al2", "space_group": "P4/nmm", "property": "surface energy and work function", "of": {"face": "(0 0 1)", "terminations": ["Sm, with Au at 1.24 Å beneath it as cut", "Al, with 2 Au at 1.37 Å beneath it as cut"]}, "method": {"name": "r²SCAN on a slab", "program": "our DFT code", "known_error": "In our r²SCAN tests, work functions were 0.2 eV too low on average and up to 0.7 (37 faces of 16 crystals), and five elements' mean surface energies within 21% of measurement; compounds' are untested."}, "notes": ["The surface stress is rough: in our test on one face of a metal, it went from 0.8 to 1.9 N/m with the mesh and the thickness.", "The cut breaks 21.1 Sm–Al (3.32 Å), 21.1 Sm–Au (3.40 Å) and 5.3 Au–Al (2.48 Å) bonds per nm², for the two new faces together.", "The slab's two sides differ, so its energy and stress are their means, and any pair of numbers is in the order of the terminations.", "The slab is bare and stoichiometric. A learned potential (PET-OMat) chose its cut and starting positions, from which r²SCAN relaxed it, with its middle held. A reconstruction may have been missed, and no other thickness was tried.", "The values leave out spin–orbit coupling.", "The remaining notes are on the crystal's structure and ground state.", "Sm is calculated as trivalent, with its 4f electrons held in the core, so their moment and levels are left out. Its PAW file is pslibrary's, regenerated with an added f projector that was set by agreement with VASP.", "The ground state's values with spin–orbit coupling are our DFT code's without it, plus the changes that VASP finds in r²SCAN, since our DFT code can't add it with our PAW files that hold 4f electrons in the core."], "values": {"mean_surface_energy_J_per_m2": 1.47, "work_function_eV": [2.61, 4.14], "mean_tensile_surface_stress_averaged_over_directions_N_per_m": 0.8, "outer_atoms_move_out_from_slab_middle_A": [{"Sm": -0.32}, {"Al": -0.13}]}, "structure": {"origin_choice": 2, "cell": {"a": 4.357, "c": 10.449}, "sites": [["Sm", "2c", 0.25, 0.25, 0.2492], ["Au", "2a", 0.75, 0.25, 0], ["Au", "2c", 0.25, 0.25, 0.6316], ["Al", "2b", 0.75, 0.25, 0.5], ["Al", "2c", 0.25, 0.25, 0.8688]], "relaxed_in": "r²SCAN", "starting_structure": "a calculated one from the Materials Project", "slab": {"atoms": 20, "thickness_A": 20.9, "surface_cell": {"a": 4.36, "b": 4.36, "gamma": 90.0}}}, "ground_state": {"method": "r²SCAN", "program": "our DFT code", "energy_above_hull_meV_per_atom": 0, "magnetic_order_without_4f_moments": "none"}, "notes_on_the_results": {"notes": ["Another cut of this face gives 1.55 J/m², as the mean of its two sides."]}, "run_times": {"this_property": ["The learned potential PET-OMat, first guess at the structure, which DFT may not use (10 atoms): 14 s on 4 vCPUs (AMD EPYC).", "The learned potential PET-OMat, screening and relaxations of candidate slabs, 3 runs (at most 112 atoms): from 30 s (1 face) to 7.2 min (13 faces) on 16 vCPUs, summing to 8.2 min.", "Our DFT code, r²SCAN relaxation in a fixed cell, 4 runs (cell with vacuum): from 19 s (20 atoms, 81 k-points, 4 steps) to 48 s (40 atoms, 18 k-points, 7 steps) on 16 vCPUs (AMD EPYC), summing to 2.1 min.", "Our DFT code, r²SCAN single point, 7 runs: from 9 s (10 atoms, 1,183 k-points) to 46 s (40 atoms, 45 k-points, cell with vacuum) on 16 vCPUs (AMD EPYC), summing to 2.8 min.", "Together these used 3.5 vCPU-hours.", "These runs were for 4 cuts of its faces together."]}}